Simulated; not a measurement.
{"formula": "BaMgAl2Sn", "space_group": "Imm2", "property": "Mössbauer parameters", "of": {"nucleus": "119Sn"}, "method": {"name": "r²SCAN", "program": "dft", "known_error": "In our tests its isomer shifts missed 27 measured ones by 0.12 mm/s on average, and its splittings were typically a quarter off, and too large for tin(II)."}, "notes": ["The parameters are for atoms at rest. Velocities are for the γ ray of 23.87 keV. The splitting has the sign of eQVzz, for the excited level's tabulated quadrupole moment Q of −132 mb (Stone, IAEA, INDC(NDS)-0833, 2021).", "The isomer shift is against CaSnO₃ or SnO₂, from the density at the nucleus by a straight line that is fitted to the measured shifts of 27 sites. How well it ranks similar crystals hasn't been tested.", "Spin–orbit coupling is left out, which can move the gradients at and beside Sn. In our tests it moved some heavy elements' by next to nothing, and Bi's in Bi₂Se₃ by over half."], "values": {"sites": {"Sn": {"isomer_shift_mm_per_s": 1.87, "quadrupole_splitting_mm_per_s": 1.26, "Vzz_1e21_V_per_m2": -15.1, "asymmetry": 0.16, "Vzz_axis": "along a"}}}, "structure": {"cell": {"a": 4.738, "b": 4.778, "c": 11.722}, "sites": [["Ba", "2a", 0, 0, 0], ["Mg", "2b", 0, 0.5, 0.2535], ["Al", "2a", 0, 0, 0.3776], ["Al", "2b", 0, 0.5, 0.7579], ["Sn", "2a", 0, 0, 0.6136]], "relaxed_in": "r²SCAN", "starting_structure": "a calculated one from the Alexandria database"}, "ground_state": {"method": "r²SCAN", "program": "dft", "energy_above_hull_meV_per_atom": 69, "magnetic_order": "none"}, "notes_on_the_results": {"notes": ["By Löwdin's projections, Sn's valence shell holds 1.35 s and 3.21 p electrons, of which the p orbital along the axis of Vzz holds 1.29 electrons, and the two across it 0.96 each on average. These counts move charge from anions to cations, so they compare only between sites with like neighbours, and to about 0.03 electron. In our tests such counts followed large changes of a gradient, but not always those of about 10%. In a few test crystals an s electron was worth about +3.6 mm/s of shift, and a p electron −0.4."]}, "run_times": {"this_property": ["r²SCAN single point with electric field gradients (5 atoms, 3,087 k-points): 16 s on 16 vCPUs (AMD EPYC).", "r²SCAN single point with electric field gradients (5 atoms, 1,600 k-points): 20 s on 4 vCPUs (AMD EPYC).", "r²SCAN single point (5 atoms, 864 k-points): 18 s on 4 vCPUs (AMD EPYC).", "Together these used 6.8 vCPU-minutes."]}}